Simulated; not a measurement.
{"formula": "Ta2Co3Si", "space_group": "P6_3/mmc", "property": "magnetic ground state among collinear orders", "method": {"name": "r²SCAN", "program": "dft", "known_error": "On metals of V to Ni other than oxides and halides in our tests, it told rightly whether a magnet has a net moment or is an antiferromagnet in 82 of 96, made strong magnets' net moments 14% too large on average, and gave moments to 13 of 22 that have no magnetic order. Its competing phases and elements may have used any of our builds. Put on one zero, their energies agreed within 0.13 meV per atom in nine of ten, but about one magnetic run in fifty ended in another state."}, "notes": ["The moments are spins alone, and a site's is that within a sphere whose radius is about 0.4 of its atom's shortest bond.", "The values with spin–orbit coupling rest on a further run, with no atom moved and the spins started along c. All the others leave it out.", "The polarisation is averaged over about 0.1 eV.", "r²SCAN puts the magnetic metals Cr, Fe and Co too low in energy beside many of their compounds, so one that has been made can seem unstable, most of all where that element is among its competing phases."], "caution": "Some of these results are doubtful; see the notes after them.", "structure": {"cell": {"a": 4.806, "c": 7.494}, "sites": [["Ta", "4f", "1/3", "2/3", 0.0599], ["Co", "6h", 0.8308, 0.6616, 0.25], ["Si", "2a", 0, 0, 0]], "relaxed_in": "r²SCAN", "starting_structure": "a calculated one from the Materials Project"}, "values": {"magnetic_order": "ferromagnetic", "kind_of_order_is_decided_in_this_method": false, "net_moment_μB_per_formula_unit": 0.39, "magnetisation_T": 0.061, "site_moments_μB": {"Ta": 0.05, "Co": 0.08}, "spin_polarisation_at_fermi_level_percent": 12, "with_spin_orbit": {"net_spin_moment_μB_per_formula_unit": 0.27}, "without_it_on_the_same_k_points": {"net_spin_moment_μB_per_formula_unit": 0.35}, "list_of_orders": [{"order": "parallel spins", "energy_meV_per_magnetic_atom": 0}, {"order": "spins opposed in all of the Co–Co pairs at 4.65 Å", "energy_meV_per_magnetic_atom": 0.6}, {"order": "no moments", "energy_meV_per_magnetic_atom": 0.7}]}, "ground_state": {"method": "r²SCAN", "program": "dft", "energy_above_hull_meV_per_atom": 14}, "notes_on_the_results": {"notes": ["By their coarse meshes of k-points, the list's energies can be several meV off.", "The magnetic order is undecided, since the lowest states are too close to rank with confidence. One of them has opposed spins and no net moment, and the values are for another. DFT often gives a metal weak moments that the real one lacks, so this one's may not be real.", "No state is clearly lower than this one, of those found from 12 collinear starts. The list's distances and energies, per Ta or Co atom, are from rougher runs with fewer k-points, on the structure relaxed from parallel spins. With the two compared states relaxed and with the full k-points, the best other state lies 0.4 meV per Ta or Co atom higher. One rougher run, whose opposed spins are slight within the atomic spheres, ended 0.5 meV per Ta or Co atom above parallel spins, and isn't counted among the other states."]}}